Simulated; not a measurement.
{"formula": "CuGa3", "space_group": "Immm", "property": "relaxed structure and formation energy", "method": {"name": "r²SCAN", "program": "dft", "known_error": "On alloys and other crystals with few anions or none in our tests, it missed measured formation enthalpies by 0.05 eV per atom and volumes by 1.5% on average. Its competing phases and elements may have used any of our builds. Put on one zero, their energies agreed within 0.13 meV per atom in nine of ten, but about one magnetic run in fifty ended in another state."}, "notes": ["A learned potential took the relaxation's first steps, and DFT finished it. No distortion of lower symmetry was looked for, except any that an order of spins or orbitals brings, so the crystal may be unstable against one.", "The hull is built from a list of measured and predicted phases of these elements, in the same method. Most of those were relaxed by a learned potential and then loosely by DFT, which in a few left the potential's cell as it was.", "In our tests the cohesive energies of 22 transition metals missed by 0.4 eV per atom on average, and a compound carries its elements' errors in proportion.", "The states at the Fermi level are averaged over about 0.1 eV.", "A label such as Ga1 counts that element's sites, in the structure's order.", "The formation energy is relative to fcc Cu and α-Ga."], "structure": {"cell": {"a": 4.007, "b": 5.778, "c": 11.506}, "sites": [["Cu", "4i", 0, 0, 0.1659], ["Ga", "4g", 0, 0.2795, 0], ["Ga", "8l", 0, 0.2406, 0.3451]], "relaxed_in": "r²SCAN", "before_relaxation": {"source": "a calculated one from the Alexandria database", "space_group": "Immm", "cell": {"a": 4.111, "b": 5.889, "c": 11.585}, "sites": [["Cu", "4i", 0, 0, 0.1655], ["Ga", "4g", 0, 0.2812, 0], ["Ga", "8l", 0, 0.2439, 0.3448]]}}, "values": {"formation_energy_eV_per_atom": -0.034, "energy_above_hull_meV_per_atom": 41, "cohesive_energy_eV_per_atom": 3.14, "band_gap_eV": 0.0, "states_at_fermi_level_per_eV_per_atom": 0.32, "unenhanced_sommerfeld_coefficient_mJ_per_K2_per_mol_of_atoms": 0.76, "density_g_per_cm3": 6.8, "volume_Å3_per_atom": 16.65, "magnetic_order": "none", "dimensions_of_bonding": 3, "is_polar": false, "nearest_neighbours_Å": {"Cu–Ga": 2.49}, "neighbours": {"Cu": "8 Ga (2 at 2.49, 2 at 2.50 and 4 at 2.51 Å) [cube]", "Ga1": "2 Cu at 2.50 Å and 5 Ga (1 at 2.55 and 4 at 2.68 Å)", "Ga2": "3 Cu (1 at 2.49 and 2 at 2.51 Å) and 6 Ga at 2.68 to 3.00 Å"}, "shortest_distances_of_other_pairs_Å": {"Cu–Cu": 3.82}, "lowest_mixture_of_other_formulas": [{"formula": "CuGa2", "space_group": "Fm-3m", "share_of_atoms": 0.75, "formation_energy_eV_per_atom": -0.099, "structure_is_by_analogy": true}, {"formula": "Ga", "share_of_atoms": 0.25}], "energy_above_that_mixture_meV_per_atom": 41}, "notes_on_the_results": {"notes": ["The CuGa₂ in the mixture lies 21 meV per atom below a measured form, which is in space group P4/mmm (COD 1524302).", "Learned potentials relaxed some other structures of this formula and put them higher, and DFT didn't calculate them. The nearest is in space group Pm-3m, and is estimated to lie about 160 meV per atom higher.", "The relaxed crystal is itself among the listed phases, one from Alexandria.", "No moments survive from a start with parallel spins."]}, "run_times": {"relaxation_and_ground_state": ["The learned potential PET-MAD, first guess at the structure, which DFT may not use (8 atoms): 17 s on 4 vCPUs (Intel Xeon).", "r²SCAN single point, 4 runs (8 atoms): from 9 s (64 k-points, spin-polarised) to 18 s (648 k-points) on 4 vCPUs (AMD EPYC), summing to 52 s.", "r²SCAN relaxation, 2 runs (8 atoms): 9 s (320 k-points, 6 steps) and 10 s (648 k-points, 5 steps) on 16 vCPUs (AMD EPYC).", "r²SCAN single point with band energies (8 atoms, 320 k-points, bands at 249 k-points): 10 s on 16 vCPUs (AMD EPYC).", "Together these used 12 vCPU-minutes."]}}